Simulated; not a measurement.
{"formula": "Na2Co5Mo4O16Cl4", "space_group": "P-1", "property": "magnetic ground state among collinear orders", "method": {"name": "r²SCAN+U (U = 2.3 eV on Co and 2.7 eV on Mo)", "program": "dft", "known_error": "On oxides and halides with a U in our tests, it told rightly whether a magnet has a net moment or is an antiferromagnet in 158 of 184, missed measured ordered moments by 0.3 μB on average, and gave an order to 10 of 11 that really have none. Its competing phases and elements may have used one too. Put on one zero, their energies agreed within 0.13 meV per atom in nine of ten, but about one magnetic run in fifty ended in another state."}, "notes": ["The moments are spins alone, and a site's is that within a sphere whose radius is about 0.4 of its atom's shortest bond.", "A label such as Co1 counts that element's sites, in the structure's order.", "The crystal's structure is within 0.1 Å of space group C2/m.", "In our tests on oxides, the gap in r²SCAN with a U missed measured ones by 0.5 eV on average, and was about as often too wide as too narrow.", "With a U, an order of the d orbitals can distort a crystal far more than it really does."], "caution": "Some of these results are doubtful; see the notes after them.", "structure": {"cell": {"a": 6.95, "b": 6.95, "c": 10.644, "alpha": 75.02, "beta": 75.2, "gamma": 79.4}, "sites": [["Na", "2i", 0.3269, 0.3288, 0.0097], ["Co", "1a", 0, 0, 0], ["Co", "2i", 0.0863, 0.4432, 0.6341], ["Co", "2i", 0.4435, 0.0855, 0.6343], ["Mo", "2i", 0.0397, 0.0408, 0.3085], ["Mo", "2i", 0.4462, 0.447, 0.3459], ["O", "2i", 0.057, 0.7361, 0.638], ["O", "2i", 0.0963, 0.0997, 0.1324], ["O", "2i", 0.1393, 0.1389, 0.6301], ["O", "2i", 0.1885, 0.5154, 0.4167], ["O", "2i", 0.264, 0.9438, 0.361], ["O", "2i", 0.3945, 0.3939, 0.6285], ["O", "2i", 0.4745, 0.476, 0.177], ["O", "2i", 0.4849, 0.8112, 0.5832], ["Cl", "2i", 0.029, 0.6398, 0.1246], ["Cl", "2i", 0.3602, 0.9687, 0.8755]], "relaxed_in": "r²SCAN+U (U = 2.3 eV on Co and 2.7 eV on Mo)", "starting_structure": "a calculated one from the Materials Project"}, "values": {"magnetic_order": "ferrimagnetic", "kind_of_order_is_decided_in_this_method": false, "net_moment_μB_per_formula_unit": 9.0, "magnetisation_T": 0.22, "site_moments_μB": {"Co1": -2.56, "Co2": 2.58, "Co3": 2.58, "Mo2": 0.03, "O3": 0.04, "O6": 0.04, "O4": 0.04, "O8": 0.04}, "list_of_orders": [{"order": "spins opposed in none of the Co2–Co3 pairs at 3.17 Å, all of the Co2–Co2 pairs at 3.24 Å, none of the Co3–Co3 pairs at 3.24 Å, all of the Co1–Co2 pairs at 4.27 Å and all of the Co2–Co3 pairs at 4.89 Å", "energy_meV_per_magnetic_atom": -3.7}, {"order": "spins opposed in none of the Co2–Co3 pairs at 3.17 Å, none of the Co2–Co2 pairs at 3.24 Å, all of the Co3–Co3 pairs at 3.24 Å, all of the Co1–Co2 pairs at 4.27 Å and all of the Co2–Co3 pairs at 4.89 Å", "energy_meV_per_magnetic_atom": -3.6}, {"order": "the ground state's order (spins opposed in none of the Co2–Co3 pairs at 3.17 Å, none of the Co2–Co2 pairs at 3.24 Å, none of the Co3–Co3 pairs at 3.24 Å, all of the Co1–Co2 pairs at 4.27 Å and none of the Co2–Co3 pairs at 4.89 Å)", "energy_meV_per_magnetic_atom": -3.5}, {"order": "spins opposed in all of the Co2–Co3 pairs at 3.17 Å, none of the Co2–Co2 pairs at 3.24 Å, none of the Co3–Co3 pairs at 3.24 Å, none of the Co1–Co2 pairs at 4.27 Å and all of the Co2–Co3 pairs at 4.89 Å", "energy_meV_per_magnetic_atom": -0.5}, {"order": "parallel spins", "energy_meV_per_magnetic_atom": 0}]}, "ground_state": {"method": "r²SCAN+U", "program": "dft", "energy_above_hull_meV_per_atom": 1}, "notes_on_the_results": {"notes": ["By their coarse meshes of k-points, the list's energies can be several meV off.", "The crystal's relaxation began in space group C2/m with 31 atoms in the primitive cell, and didn't keep that symmetry.", "The magnetic order is undecided, since the lowest states are too close to rank with confidence. One of them has opposed spins and no net moment, and the values are for another. Spins are parallel out to 3.24 Å, and opposed in all of the Co1–Co2 pairs at 4.28 Å and in all of the Co1–Co3 pairs at 4.28 Å.", "No state is clearly lower than this one, of those found from 38 collinear starts. The list's distances and energies, per Co, are from rougher runs with fewer k-points, on the structure relaxed from parallel spins. With the two compared states relaxed and with the full k-points, this state lies 3.6 meV per Co below parallel spins. The gap depends on the order: in r²SCAN+U and on the same k-points, another state, with opposed spins and no net moment, has a gap that is 0.20 eV wider. The list leaves out further states, from −3.5 up.", "The electrons with a U may settle in several states, and this is the lowest that a search found in this cell. The orbitals with a U have less symmetry than the starting structure, and the atoms were free to follow."]}}